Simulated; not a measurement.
{"formula": "Dy2Sn2O7", "space_group": "Fd-3m", "property": "surface energy and band edges", "of": {"face": "(2 1 1)", "terminations": ["half a plane of DySnO, with O at 0.31 Å beneath it as cut", "half a plane of DySnO, with O at 0.31 Å beneath it as cut"]}, "method": {"name": "r²SCAN on a slab, with HSE06 for the band edges that are marked so", "program": "our DFT code", "known_error": "We haven't tested such a face's values against measurement."}, "notes": ["The surface stress is rough: in our test on one face of a metal, it went from 0.8 to 1.9 N/m with the mesh and the thickness.", "The cut leaves half of one plane on each side, and a face that ends in a whole plane can have very different values.", "The cut breaks 15.1 Dy–O (2.25 to 2.49 Å) and 7.6 Sn–O (2.05 Å) bonds per nm², for the two new faces together.", "The slab's two sides end in the same planes, but their atoms may lie differently, so its energy and stress are their means, and any pair of numbers has one for each.", "The slab is bare and stoichiometric. A learned potential (PET-OMat) chose its cut and starting positions, from which r²SCAN relaxed it, with its middle held. A reconstruction may have been missed.", "The values leave out spin–orbit coupling.", "The remaining notes are on the crystal's structure and ground state.", "Dy is calculated as trivalent, with its 4f electrons held in the core, so their moment and levels are left out. Its PAW file is pslibrary's, regenerated with an added f projector that was set by agreement with VASP.", "The gap in r²SCAN is usually too narrow, but the 4f levels that are left out, above all Pr's and Tb's, can really lie inside a wide gap, and make the real one narrower still.", "The ground state's values with spin–orbit coupling are our DFT code's without it, plus the changes that VASP finds in r²SCAN, since our DFT code can't add it with our PAW files that hold 4f electrons in the core."], "caution": "Some of these results are doubtful; see the notes after them.", "structure": {"origin_choice": 2, "cell": {"a": 10.385}, "sites": [["Dy", "16c", 0, 0, 0], ["Sn", "16d", 0.5, 0.5, 0.5], ["O", "8a", 0.125, 0.125, 0.125], ["O", "48f", 0.4119, 0.125, 0.125]], "relaxed_in": "r²SCAN", "starting_structure": "a calculated one from the Materials Project", "slab": {"atoms": 176, "thickness_A": 17.0, "surface_cell": {"a": 7.34, "b": 17.99, "gamma": 90.0}}}, "values": {"mean_surface_energy_J_per_m2": 1.97, "ionisation_energy_eV": null, "electron_affinity_eV": null, "mean_tensile_surface_stress_averaged_over_directions_N_per_m": 0.7, "outer_atoms_move_out_from_slab_middle_A": [{"Sn": -0.08, "O": 0.01, "Dy": -0.17}, {"Sn": -0.49, "O": -0.02, "Dy": -0.2}]}, "ground_state": {"method": "r²SCAN", "program": "our DFT code", "energy_above_hull_meV_per_atom": 0, "magnetic_order_without_4f_moments": "none"}, "notes_on_the_results": {"notes": ["Once relaxed, the slab seems to have an electric field inside, which tilts its levels from one face to the other. So its levels are unreliable, and aren't given as values.", "Relaxing forms new Sn–O bonds of 2.23 Å in place of severed ones.", "It moves O atoms by up to 1.8 Å, so the values are of a face that has rearranged, and may no longer end as it was cut.", "The slab has next to no gap, because its faces have states of their own or charge passes between them. Moments or a larger reconstruction could open a gap and lower the energy.", "Another cut of this face, which the learned potential puts about as low or lower, wasn't calculated to the end or failed a check."]}, "run_times": {"this_property": ["The learned potential PET-OMat, first guess at the structure, which DFT may not use (22 atoms): 9 s on 4 vCPUs (Intel Xeon).", "The learned potential PET-OMat, screening and relaxations of candidate slabs, 6 runs: from 80 s (at most 128 atoms, 1 face) to 5.7 min (at most 128 atoms, 7 faces) on 16 vCPUs, summing to 17 min.", "Our DFT code, r²SCAN relaxation in a fixed cell, 2 runs (6 k-points, cell with vacuum): 60 s (66 atoms, 7 steps) and 3.0 min (110 atoms, 8 steps) on 16 vCPUs (Intel Xeon).", "Our DFT code, r²SCAN single point, 6 runs: from 11 s (22 atoms, 99 k-points) to 20 min (132 atoms, 40 k-points, cell with vacuum) on 16 vCPUs, summing to 28 min.", "Our DFT code, r²SCAN single point, 7 runs: from 8 s (22 atoms, 45 k-points) to 5.0 min (22 atoms, 896 k-points) on 4 vCPUs, summing to 15 min.", "Our DFT code, r²SCAN single point, 2 runs: 6 s (44 atoms, 440 k-points) and 32 s (176 atoms, 32 k-points, cell with vacuum) on one H100 GPU.", "Our DFT code, r²SCAN single point with band energies (110 atoms, 6 k-points, bands at 14 k-points, cell with vacuum): 7 s on one H100 GPU.", "Our DFT code, r²SCAN single point with band energies, 2 runs (cell with vacuum): 3.4 min (132 atoms, 12 k-points, bands at 17 k-points) and 14 min (176 atoms, 32 k-points, bands at 14 k-points) on 16 vCPUs (AMD EPYC).", "Our DFT code, HSE06 single point, 2 runs: 18 s (22 atoms, 3×3×3 k-mesh) and 68 min (66 atoms, 4 k-points, cell with vacuum) on 16 vCPUs.", "Our DFT code, HSE06 single point, 2 runs (6 k-points, cell with vacuum): 69 min (88 atoms) and 3.7 h (110 atoms) on 32 vCPUs (Intel Xeon).", "Our DFT code, r²SCAN single point with band energies (22 atoms, 3×3×3 k-mesh, bands at 1 k-point): 5 s on 4 vCPUs (AMD EPYC).", "Our DFT code, r²SCAN single point, 4 runs: from 23 s (22 atoms, 72 k-points) to 71 s (22 atoms, 132 k-points) on 4 vCPUs (Intel Xeon), summing to 3.4 min.", "Our DFT code, r²SCAN single point, 15 runs: from 36 s (88 atoms, 6 k-points, cell with vacuum) to 26 min (132 atoms, 40 k-points, cell with vacuum) on 16 vCPUs, summing to 94 min.", "Our DFT code, r²SCAN single point (176 atoms, 32 k-points, cell with vacuum): 24 s on one H100 GPU.", "Our DFT code, r²SCAN relaxation in a fixed cell, 5 runs (cell with vacuum): from 2.4 min (110 atoms, 3 k-points, 12 steps) to 12 min (176 atoms, 15 k-points, 8 steps) on 16 vCPUs, summing to 28 min.", "Together these used 223 vCPU-hours and 69 s of an H100.", "These runs were for 8 cuts of its faces together."]}}